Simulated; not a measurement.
{"formula": "SrAcNpN4", "space_group": "I4mm", "property": "spin–orbit splittings at the band edges", "method": {"name": "r²SCAN with spin–orbit coupling", "program": "dft", "known_error": "In our tests on 11 semiconductors with no atom heavier than tellurium, r²SCAN's split-off energies were typically 5% under the measured ones (in Carrier and Wei, arXiv:cond-mat/0403409), while its gaps are usually too narrow, and its spin splittings have had only one test against measurement (Sakano et al., arXiv:1205.3005)."}, "notes": ["The bands, and so the gap, were made self-consistent with spin–orbit coupling, with no atom moved.", "The remaining notes are on the crystal's structure and ground state.", "With spin–orbit coupling a gap in r²SCAN is usually too narrow, so it needn't be nearer the real one than the gap without."], "values": {"r²SCAN_gap_without_the_coupling_eV": 0.64, "r²SCAN_gap_with_the_coupling_eV": 0.0}, "structure": {"cell": {"a": 4.246, "c": 13.014}, "sites": [["Sr", "2a", 0, 0, 0], ["Ac", "2a", 0, 0, 0.2921], ["Np", "2a", 0, 0, 0.6424], ["N", "2a", 0, 0, 0.4876], ["N", "2a", 0, 0, 0.8011], ["N", "4b", 0, 0.5, 0.1488]], "relaxed_in": "r²SCAN", "starting_structure": "a calculated one from the Alexandria database"}, "ground_state": {"method": "r²SCAN", "program": "dft", "energy_above_hull_meV_per_atom": 78, "magnetic_order": "none"}, "notes_on_the_results": {"notes": ["With the coupling any gap is under 0.05 eV in this functional, so there are no band edges to tell of.", "HSE06 with the coupling keeps a gap, of 0.80 eV.", "The remaining notes are on the crystal's structure and ground state.", "At its size, the gap in r²SCAN is typically 20 to 40% too narrow, by our tests, and can be under half the real one.", "Spin–orbit coupling takes the ground state's density of states at the Fermi level from 0.00 to 0.15 per eV per atom."]}, "run_times": {"this_property": ["r²SCAN+SOC single point with band energies (7 atoms, 147 k-points, with a search for the band edges over many further k-points): 62 s on 16 vCPUs (Intel Xeon)."]}}